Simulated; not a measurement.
{"material": "amorphous SiO₂/largely crystalline HfO₂ with an oxide layer of Ac, at 3.6×10¹⁴ cations/cm²", "family": "thinner and thicker dipole layers between amorphous silica and largely crystalline hafnia", "design": {"dopant": "Ac", "codopant": null, "share": 50, "cations": 4}, "added_cations_1e14_per_cm2": {"Ac": 3.63}, "method": "Learned potentials made this structure. NEP89 quenched the two films, and PET-MAD relaxed them, and then, with every mass set to 25 u, melted the middle of the stack at 5000 K, held it at 3200 K for 4.5 ps, cooled it to 1400 K in 9 ps and then to 100 K, and relaxed it. r²SCAN at 500 eV (PAW, Γ point, dipole correction) then relaxed it for up to 12 steps, towards 0.12 eV/Å. Atoms tagged 0 stayed where the potentials put them, and those tagged 2 moved as one body. The undoped stacks' and crystalline oxides' values were calculated beforehand in the DFT code, with the same PAW files. A threshold shift is the vacuum step of a blank, which is the same stack with a layer of HfO₂, less this stack's. The blank's layer has as many cations as this one. What HSE06 adds to the blank is taken from a blank with eight. No cell was tested for whether bonds still join the silica to the hafnia.", "check_against_measurements": "At this dose the method failed its check. With La, Al and Y, mean shifts from the blank were 0.165 V off, where predicting no shift gives 0.166, though the three came out in the measured order. From the stack with no layer, which wasn't the check's zero, they were 0.05 V off. The measured values were interpolated or scaled from other doses, and the other elements and quantities are unchecked at this one. No measured shift was compared for Ac.", "limits": "There is no silicon channel, gate metal or fixed charge, and the layer was put at the interface by hand. The potentials have no explicit long-range electrostatics. PET-MAD's energies favour large dipoles more than r²SCAN's do, so it probably exaggerates differences between layers. The slab's free faces can set its gap. The melt's height is fixed by an assumed volume for each oxide, which the added thickness mostly repeats.", "note": "This is one small glass. Its step scatters from glass to glass by 0.6 to 1.2 V, depending on the layer, so only the mean of many is a prediction. A state's shares are as the DFT code divides it among the atoms, and another division would give other shares.", "zero_of_the_shifts": "The blank only adds HfO₂ to HfO₂, which should shift nothing, yet its vacuum step lies 0.21 ± 0.05 V from that of the stack with no layer, for an unknown cause. So the zero of these shifts is unsure by about that much, and those from the blank were mostly more negative than the measured ones.", "threshold_shift_of_all_cells_V": {"mean": -0.321, "standard_error": 0.074, "cells": 128, "mean_from_the_stack_with_no_layer": -0.108}, "r2SCAN": {"vacuum_step_hafnia_less_silica_eV": -0.758, "slab_gap_eV": 4.133, "highest_filled_state_shares": {"Si": 0.0, "O": 0.93, "Hf": 0.05, "Ac": 0.01}, "lowest_empty_state_shares": {"Si": 0.0, "O": 0.4, "Hf": 0.59, "Ac": 0.01}, "threshold_shift_V": -0.422, "largest_force_left_eV_per_angstrom": 0.097, "dopants": {"Ac": {"effective_coordination_number": 5.56, "oxygen_bond_angstrom": 2.558, "share_of_its_oxygens_on_Si": 0.32, "share_of_its_oxygens_on_Hf": 0.74}}, "Si_O_Si_bridges": 44, "oxygens_on_one_Si": 8, "O_O_bonds": 0}, "structure_from_the_learned_potentials": {"cell_angstrom": [10.5, 10.5, 28.0], "elements": "Si O O O O O O O O O Si Si O Si O O O O O Si O O Si Si Si O O Si O O O O O Si Si Si Si O O O Si O Si O O Si O Si O O O O O O O Si Si O O Si O Si Si O O Si O O O O O Si Hf Hf O Hf Hf O O O Hf O Hf O O O O O O O O O O O Hf Hf O O O O O O O O O O O Hf O O O Hf O Hf Hf O Hf O O Hf O Hf Hf O O Hf O O Hf O O Hf Hf O Hf O O O Hf O Hf O O Hf O O Ac O O O Ac Ac Ac O", "tags": "0100100000001111101000011001101000111101010101101010101100100110000111101112121222122222222111221122211212211212121112121222111221112121111212211111111111", "positions_angstrom": [[1.001, 0.464, 6.138], [0.731, 9.206, 9.808], [0.733, 9.462, 5.512], [10.414, 1.648, 5.797], [2.789, 8.011, 10.861], [9.079, 9.995, 8.476], [3.467, 5.588, 7.351], [7.79, 6.24, 5.15], [2.524, 7.428, 5.525], [0.857, 7.606, 7.463], [3.625, 1.691, 6.602], [9.263, 5.832, 5.733], [10.012, 2.802, 11.765], [3.882, 9.127, 11.392], [9.625, 1.866, 14.84], [7.716, 3.983, 12.101], [7.156, 6.555, 11.557], [1.061, 4.887, 7.7], [3.462, 9.991, 12.67], [0.24, 6.236, 8.093], [2.949, 3.075, 7.089], [9.174, 3.035, 7.83], [0.988, 7.881, 5.861], [8.069, 5.285, 11.176], [3.435, 2.983, 10.579], [4.939, 6.402, 5.202], [7.831, 2.153, 5.772], [0.617, 1.63, 11.351], [0.622, 6.586, 9.668], [4.55, 7.909, 7.282], [4.642, 2.028, 9.987], [6.599, 3.22, 7.83], [0.977, 0.293, 7.744], [2.572, 4.368, 7.963], [8.396, 2.563, 11.617], [0.056, 10.394, 8.987], [10.429, 6.458, 12.703], [7.406, 8.951, 10.326], [10.41, 6.859, 5.14], [5.285, 8.363, 11.908], [3.802, 6.824, 6.317], [7.899, 2.333, 10.082], [9.294, 2.764, 6.206], [7.997, 4.83, 9.605], [5.089, 1.95, 5.934], [6.385, 7.788, 10.857], [2.986, 4.105, 9.486], [7.906, 3.385, 8.807], [2.087, 2.178, 10.954], [3.947, 0.714, 7.835], [7.944, 1.441, 12.685], [9.305, 6.053, 7.357], [10.426, 1.132, 9.978], [6.349, 5.993, 7.312], [9.464, 6.736, 13.989], [8.449, 0.96, 14.199], [7.565, 9.588, 8.806], [6.233, 4.165, 5.375], [0.5, 7.8, 12.016], [6.339, 5.727, 5.706], [6.504, 0.295, 8.58], [4.931, 0.642, 9.122], [1.192, 7.875, 10.532], [2.498, 0.951, 5.69], [7.126, 8.416, 7.787], [6.422, 2.822, 6.243], [9.533, 4.225, 5.481], [9.566, 5.658, 11.606], [5.61, 7.168, 9.584], [3.83, 3.791, 11.924], [4.419, 9.946, 10.084], [5.906, 7.376, 8.017], [3.567, 8.589, 17.21], [6.897, 8.384, 17.497], [6.948, 4.536, 19.233], [8.773, 7.006, 22.431], [5.57, 5.676, 15.859], [1.769, 8.26, 20.846], [4.781, 4.03, 16.783], [1.773, 0.286, 21.041], [3.522, 9.673, 21.33], [5.272, 8.261, 20.848], [1.671, 5.513, 18.574], [0.025, 5.856, 22.854], [3.522, 3.05, 22.801], [8.772, 5.534, 21.045], [0.022, 8.296, 22.803], [5.27, 3.01, 20.845], [7.018, 3.048, 22.801], [7.022, 8.299, 22.806], [3.523, 0.61, 22.855], [4.214, 5.623, 14.461], [2.146, 7.408, 17.982], [6.946, 9.732, 19.149], [3.522, 4.421, 21.33], [0.022, 9.671, 21.333], [3.488, 4.622, 19.212], [3.571, 9.894, 19.186], [0.023, 3.048, 22.799], [7.021, 0.609, 22.86], [1.773, 3.011, 20.845], [0.714, 0.569, 12.502], [0.132, 10.229, 19.105], [3.523, 5.859, 22.857], [6.531, 1.998, 18.455], [8.771, 8.261, 20.848], [5.274, 0.285, 21.041], [0.304, 8.588, 17.711], [2.194, 3.244, 14.607], [5.271, 5.535, 21.042], [7.178, 5.006, 15.097], [7.022, 9.671, 21.335], [0.343, 8.498, 15.715], [1.774, 7.006, 22.428], [5.35, 0.437, 18.787], [10.279, 6.731, 18.309], [8.915, 8.362, 15.088], [8.771, 0.284, 21.046], [3.533, 1.208, 15.519], [5.273, 1.756, 22.428], [7.642, 6.562, 17.512], [8.772, 1.757, 22.43], [5.272, 7.006, 22.431], [7.02, 5.86, 22.855], [5.092, 7.194, 17.225], [2.889, 4.613, 13.454], [8.817, 9.06, 17.12], [0.023, 0.609, 22.855], [1.773, 1.758, 22.428], [3.828, 1.937, 18.411], [1.86, 4.647, 16.891], [2.846, 2.858, 16.486], [7.021, 4.422, 21.33], [1.898, 9.938, 17.274], [0.023, 4.422, 21.329], [5.309, 9.845, 17.127], [3.434, 8.778, 15.316], [0.045, 4.406, 19.27], [1.966, 0.722, 18.801], [1.775, 5.536, 21.038], [8.762, 5.369, 18.622], [3.518, 8.3, 22.8], [8.771, 3.01, 20.846], [5.21, 3.616, 18.712], [9.007, 9.928, 13.983], [1.126, 5.5, 13.204], [8.976, 1.781, 18.451], [7.165, 0.948, 15.149], [6.908, 8.287, 15.436], [8.908, 3.892, 17.295], [9.314, 4.219, 14.985], [1.615, 10.436, 14.49], [5.238, 10.195, 14.517], [1.243, 2.039, 17.521]]}, "structure_after_r2SCAN": {"cell_angstrom": [10.5, 10.5, 28.0], "elements": "Si O O O O O O O O O Si Si O Si O O O O O Si O O Si Si Si O O Si O O O O O Si Si Si Si O O O Si O Si O O Si O Si O O O O O O O Si Si O O Si O Si Si O O Si O O O O O Si Hf Hf O Hf Hf O O O Hf O Hf O O O O O O O O O O O Hf Hf O O O O O O O O O O O Hf O O O Hf O Hf Hf O Hf O O Hf O Hf Hf O O Hf O O Hf O O Hf Hf O Hf O O O Hf O Hf O O Hf O O Ac O O O Ac Ac Ac O", "tags": "0100100000001111101000011001101000111101010101101010101100100110000111101112121222122222222111221122211212211212121112121222111221112121111212211111111111", "positions_angstrom": [[1.001, 0.464, 6.138], [0.7, 9.209, 9.848], [0.733, 9.462, 5.512], [10.414, 1.648, 5.797], [2.804, 7.905, 10.71], [9.079, 9.995, 8.476], [3.467, 5.588, 7.351], [7.79, 6.24, 5.15], [2.524, 7.428, 5.525], [0.857, 7.606, 7.463], [3.625, 1.691, 6.602], [9.263, 5.832, 5.733], [9.992, 2.714, 11.871], [3.894, 8.999, 11.268], [9.647, 1.361, 14.872], [7.71, 3.939, 12.055], [7.303, 6.557, 11.546], [1.061, 4.887, 7.7], [3.409, 9.829, 12.528], [0.24, 6.236, 8.093], [2.949, 3.075, 7.089], [9.174, 3.035, 7.83], [0.988, 7.881, 5.861], [8.126, 5.222, 11.147], [3.454, 2.95, 10.57], [4.939, 6.402, 5.202], [7.831, 2.153, 5.772], [0.629, 1.598, 11.373], [0.604, 6.584, 9.643], [4.55, 7.909, 7.282], [4.622, 1.948, 9.99], [6.599, 3.22, 7.83], [0.977, 0.293, 7.744], [2.572, 4.368, 7.963], [8.375, 2.505, 11.64], [0.057, 10.405, 8.999], [10.524, 6.22, 12.575], [7.414, 8.946, 10.321], [10.41, 6.859, 5.14], [5.295, 8.263, 11.851], [3.802, 6.824, 6.317], [7.935, 2.309, 10.074], [9.294, 2.764, 6.206], [7.95, 4.828, 9.567], [5.089, 1.95, 5.934], [6.453, 7.728, 10.838], [2.97, 4.058, 9.475], [7.906, 3.385, 8.807], [2.097, 2.219, 11.065], [3.947, 0.714, 7.835], [7.914, 1.35, 12.693], [9.305, 6.053, 7.357], [10.49, 1.188, 9.937], [6.349, 5.993, 7.312], [9.452, 6.343, 13.786], [8.444, 0.607, 14.086], [7.565, 9.588, 8.806], [6.233, 4.165, 5.375], [0.55, 7.658, 12.01], [6.339, 5.727, 5.706], [6.504, 0.295, 8.58], [4.933, 0.6, 9.106], [1.187, 7.847, 10.506], [2.498, 0.951, 5.69], [7.126, 8.416, 7.787], [6.422, 2.822, 6.243], [9.533, 4.225, 5.481], [9.688, 5.475, 11.414], [5.666, 7.102, 9.578], [4.019, 3.776, 11.821], [4.456, 9.838, 9.994], [5.906, 7.376, 8.017], [3.485, 7.984, 16.925], [6.774, 7.795, 17.268], [6.803, 3.932, 18.946], [8.634, 6.342, 22.147], [5.857, 5.119, 15.74], [1.631, 7.596, 20.562], [4.783, 3.489, 16.522], [1.634, -0.378, 20.757], [3.383, 9.008, 21.046], [5.133, 7.596, 20.564], [1.533, 4.931, 18.31], [-0.113, 5.192, 22.57], [3.383, 2.386, 22.517], [8.634, 4.87, 20.76], [-0.116, 7.632, 22.519], [5.132, 2.346, 20.561], [6.88, 2.384, 22.516], [6.883, 7.635, 22.522], [3.385, -0.055, 22.571], [4.482, 5.364, 14.351], [2.022, 6.804, 17.657], [6.799, 9.119, 18.878], [3.384, 3.757, 21.046], [-0.116, 9.007, 21.048], [3.321, 3.969, 18.888], [3.424, 9.272, 18.903], [-0.116, 2.384, 22.515], [6.883, -0.055, 22.575], [1.634, 2.347, 20.561], [0.663, 0.438, 12.418], [0.029, 9.562, 18.793], [3.384, 5.195, 22.573], [6.361, 1.373, 18.104], [8.633, 7.597, 20.564], [5.136, -0.379, 20.756], [0.215, 7.974, 17.416], [2.392, 3.007, 14.38], [5.132, 4.871, 20.757], [7.447, 4.474, 14.935], [6.883, 9.007, 21.05], [0.2, 8.002, 15.429], [1.635, 6.342, 22.144], [5.194, -0.161, 18.551], [10.119, 6.104, 17.9], [8.774, 7.954, 14.798], [8.633, -0.38, 20.761], [3.424, 0.735, 15.3], [5.134, 1.092, 22.144], [7.476, 5.942, 17.272], [8.633, 1.093, 22.146], [5.133, 6.342, 22.146], [6.882, 5.196, 22.57], [5.018, 6.642, 17.046], [3.074, 4.485, 13.385], [8.689, 8.566, 16.827], [-0.116, -0.055, 22.571], [1.635, 1.094, 22.144], [3.695, 1.328, 18.155], [1.543, 4.06, 16.599], [2.815, 2.358, 16.256], [6.882, 3.758, 21.046], [1.808, 9.328, 16.968], [-0.115, 3.758, 21.045], [5.202, 9.281, 16.865], [3.395, 8.263, 15.032], [-0.049, 3.881, 19.018], [1.816, 0.124, 18.485], [1.636, 4.872, 20.754], [8.65, 4.695, 18.376], [3.38, 7.636, 22.516], [8.633, 2.346, 20.562], [5.107, 2.996, 18.437], [8.865, 9.56, 13.699], [1.269, 5.337, 13.083], [8.687, 0.913, 17.444], [7.264, 0.474, 15.189], [6.804, 7.713, 15.187], [8.845, 3.272, 17.049], [9.781, 3.863, 14.916], [1.527, 9.915, 14.312], [5.192, 9.763, 14.357], [1.185, 1.411, 17.135]]}, "run_times": ["melt and quench of 2 cells with the learned potential PET-MAD, 64 runs (154 atoms): 1,925 to 4,629 s each on 4 vCPUs (AMD EPYC, Intel Xeon).", "r²SCAN relaxation, 128 runs (154 atoms): 229 to 1,231 s each on 16 vCPUs (AMD EPYC, Intel Xeon).", "HSE06 single point, 4 runs (154 atoms): 626 to 1,275 s each on 16 vCPUs (AMD EPYC)."]}